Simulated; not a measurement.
{"step": "MoNBr3* + H* → MoNBr2* + HBr*", "face": "β-Mo₂N(001)", "about": "Part of a network of reactions for the thermal atomic layer deposition of Mo2N on itself. The slab was cut from the crystal at rev-vdW-DF2's lattice (a = 4.244, c = 7.987 Å), and is 10.3 Å thick, with its lowest 67% of atoms held and Mo and N outermost. In rev-vdW-DF2 it had the lowest surface energy of 12 endings with the film's own formula, of 8 low-index faces that aren't polar, each in its smallest cell. In rev-vdW-DF2's tests of this slab with Cl, CO and an adatom, a finer k-mesh than the energies' moved an energy of adsorption by up to 0.03 eV (1.3%), a wider cell (where the site was the same) by 0.01 eV (0.4%), and more held layers by 0.01 eV (0.6%), where the percentages are of those energies' mean size. In rev-vdW-DF2 3.5% of the bulk crystal's phonon modes are imaginary, down to 125i cm⁻¹, so it may distort, though this slab didn't. By that functional's static energies this ending would take up more N wherever the film is stable, so a lone fragment here binds to a face that would probably be partly covered. Vibrations are taken on a rigid slab, so by the reduced mass the stretch of a bond to one of its N, other than H's, can be a quarter or more too low. The film is taken to be this form of the crystal, though it may grow in another, or be amorphous.", "method": "Plane-wave PAW DFT in our DFT code. rev-vdW-DF2 made the structures and vibrations, from starts that learned potentials proposed, and r²SCAN+rVV10, optB88-vdW and RPBE are single points on those structures. optB88-vdW is close kin to rev-vdW-DF2, so their agreement shows little, and RPBE has no dispersion, so it binds large fragments too weakly. A star marks what is adsorbed. Each fragment is alone in its cell on a clean face, where a film that grows is crowded and rough. Energies are electronic, with no zero-point energy unless they say so. The slab is Mo72N36, with its lowest 72 atoms held, in a cell of 1.08 nm² by 25 Å, with a dipole correction. Its k-mesh is 2×2 shifted for structures and 3×3 shifted for energies, which are extrapolated from a Gaussian smearing of 0.2 eV. Each energy had a search for lower electronic states. rev-vdW-DF2's also tested for a magnet, and the other methods have spin only where it found one. Reactants and products are each at their lowest found, and apart, from runs that aren't among those timed here.", "search": "The learned potential PET-MAD began 36 scans and 80 guesses with the bonds half made, and refined the lowest.", "known_errors": ["Against 9 binding energies of H, O and small molecules on Ru, Rh and Ir, derived from measurements, the mean absolute error was 0.33 eV (29% of the mean size) in rev-vdW-DF2, 0.49 (43%) in r²SCAN+rVV10, 0.33 (29%) in optB88-vdW and 0.29 (25%) in RPBE. In rev-vdW-DF2, all of them were too strong. RPBE's error is mostly that of NH₃ and two alkanes, which it binds too weakly or not at all. In rev-vdW-DF2, 7 differences between them of over 0.2 eV (0.61 on average) were 25% off, and 100% had the right sign. So rev-vdW-DF2 missed our pass mark (0.2 eV and 25%, with differences under 50% off and 85% right in sign). Trends between faces are barely tested. No measured case had a halogen, a precursor or a large ligand, or was on Mo or a compound.", "In all 26 whole reactions that were checked against tabulated enthalpies (of metal halides, carbonyls and RuO₄), all four methods put the way from the gaseous precursor to the film too far uphill, by a mean 1.6 to 1.9 eV a molecule (47% to 57% of the mean size). Their spread doesn't show this error, and how it's shared among the steps is unknown.", "A random 162 steps were searched again on PET-MAD alone, about three times as hard and from another seed. In rev-vdW-DF2 its top was over 0.1 eV lower (about 14% of a typical barrier) in 24, and that much higher in 11. Only 10 of the lower ones were converged saddles that lead to the products, and those were at most 0.5 eV lower.", "As a test of the program alone, VASP made r²SCAN+rVV10 single points on the same structures for 1099 steps of smaller fragments without spin. Its barriers differed from our DFT code's by a mean 0.004 eV (0.6% of their mean size), and by at most 0.03."], "outcome": "Its barrier is unknown, which doesn't show that the step is slow. The search with the potential found no path from these reactants to these products.", "reaction_energy_eV": {"rev-vdW-DF2": 2.15, "r²SCAN+rVV10": 2.32, "optB88-vdW": 2.11, "RPBE": 1.89, "range": "0.43 eV, 20% of their mean size (0.21 eV without RPBE)", "signs": "agree"}, "run_times": ["a search for a fragment's poses with the learned potential PET-MAD (113 atoms): 816 s on 16 vCPUs (AMD EPYC).", "a search for a step's saddles with the learned potential PET-MAD (114 atoms): 1,589 s on 16 vCPUs (AMD EPYC)."]}